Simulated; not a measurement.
{"formula": "K2Cu3CdF12", "space_group": "R-3m", "property": "Bader charges", "method": {"name": "r²SCAN, with Bader's analysis of the density", "program": "our DFT code", "known_error": "In our tests on over 100 crystals, our DFT code's and VASP's mean charges of an element differed by 0.01 e in the median, and by about 0.3 e at most, in perchlorates, where our DFT code's match a calculation with all the electrons."}, "notes": ["A Bader charge is not an oxidation state: in a salt it's usually smaller, and in an alloy it also counts how the atoms share the space.", "Our own script averages the atoms' charges, and gives any maximum of the density on a bond between two like atoms of a non-metal or metalloid to those atoms.", "Electrons between the atoms, as in an electride, count as an atom's unless the density has a maximum there.", "The remaining notes are on the crystal's structure and ground state.", "Without a U, r²SCAN can turn an insulating oxide or halide with moments into a metal.", "r²SCAN can give a metal moments that are too large, or that the real one lacks, and can choose the wrong order."], "caution": "The crystal's structure or ground state is in some doubt; see the notes after the results.", "values": {"mean_charges_e": {"K": 0.94, "Cu": 1.67, "Cd": 1.53, "F": -0.7}, "mean_basin_volumes_Å3": {"K": 23.1, "Cu": 7.2, "Cd": 14.4, "F": 14.6}}, "structure": {"cell": {"a": 7.307, "c": 16.87}, "sites": [["K", "6c", 0, 0, 0.3788], ["Cu", "9d", 0.5, 0, 0.5], ["Cd", "3a", 0, 0, 0], ["F", "18h", 0.1289, 0.8711, 0.1669], ["F", "18h", 0.1627, 0.8373, 0.9446]], "relaxed_in": "r²SCAN", "starting_structure": "a calculated one from the Alexandria database"}, "ground_state": {"method": "r²SCAN", "program": "our DFT code", "energy_above_hull_meV_per_atom": 12, "magnetic_order": "ferrimagnetic", "kind_of_order_is_decided_in_this_method": false}, "notes_on_the_results": {"notes": ["The remaining notes are on the crystal's structure and ground state.", "The magnetic order is undecided, since the lowest states are too close to rank with confidence.", "A non-collinear magnetic order, of which none was calculated, is likely to be lower.", "In its magnetic order, a distortion strains the crystal by up to 1.3% and shifts atoms by up to 0.08 Å, which is averaged out in the structure that is given.", "The ground state's Fermi level lies about 0.5 eV above a gap of about 0.4 eV, with 1 electron between them for every 18 atoms."]}, "run_times": {"this_property": ["Our DFT code, r²SCAN single point with Bader charges (18 atoms, 484 k-points, spin-polarised): 56 s on 16 vCPUs (AMD EPYC)."]}}